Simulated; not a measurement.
{"formula": "CuNi2TeO6", "space_group": "P1", "property": "electronic permittivity and Born charges", "method": {"name": "HSE06 perturbation theory, with the ions held, on the structure from r²SCAN+U (U = 2.4 eV on Ni), in its magnetic order", "program": "dft", "known_error": "In our tests of HSE06 on 15 magnetic insulators, beside four in which it gave no value or didn't finish, the electronic permittivity was typically 6% from the measured one, and no crystal's mean error was much over 10%, except in two compounds of Eu, whose values were 20 and 51% too high."}, "notes": ["The indices and the reflectance, at normal incidence, hold well below the gap and above the vibrations, and the polarisability is by Clausius and Mossotti's relation. A single permittivity is a mean over directions, and the single index and the reflectance follow from the mean electronic permittivity. The principal indices are listed lowest first, and the birefringence is their spread.", "Tensors have x along a and y in the plane of a and b, and a Born tensor is that of the atom at its site's listed position, with a row for each direction of the field. An element's sites are numbered in the structure's order.", "The structure's stability wasn't tested in HSE06.", "The values leave out spin–orbit coupling.", "The remaining notes are on the crystal's structure and ground state.", "r²SCAN binds monovalent Cu in oxides too weakly against divalent Cu and the metal, by about 0.1 eV for each Cu atom in our test against measurement. So it makes Cu₂O unstable against CuO and Cu, though the real one is stable.", "r²SCAN+U can choose the wrong magnetic order, or give one to a crystal that really has none."], "caution": "Some of these results are doubtful; see the notes after them.", "structure": {"cell": {"a": 5.018, "b": 5.156, "c": 5.375, "alpha": 63.18, "beta": 89.52, "gamma": 61.64}, "sites": [["Cu", "1a", 0, 0, 0], ["Ni", "1a", 0.2069, 0.5831, 0.6081], ["Ni", "1a", 0.7246, 0.5607, 0.1343], ["Te", "1a", 0.5148, 0.9733, 0.5324], ["O", "1a", 0.1352, 0.08, 0.3154], ["O", "1a", 0.3012, 0.0914, 0.8074], ["O", "1a", 0.4399, 0.4219, 0.3402], ["O", "1a", 0.5932, 0.5196, 0.794], ["O", "1a", 0.7918, 0.803, 0.3159], ["O", "1a", 0.9039, 0.7929, 0.811]], "relaxed_in": "r²SCAN+U (U = 2.4 eV on Ni)", "starting_structure": "a calculated one from the Alexandria database"}, "values": {"electronic_permittivity": 4.48, "refractive_index": 2.12, "principal_refractive_indices": [2.068, 2.135, 2.147], "birefringence": 0.079, "reflectance_below_the_gap": 0.128, "electronic_polarisability_Å3_per_formula_unit": 13.5, "electronic_permittivity_tensor": [[4.56, 0.1, -0.06], [0.1, 4.4, 0.11], [-0.06, 0.11, 4.48]], "born_charges_e": [{"site": "Cu", "mean": 2.43, "tensor": [[2.53, 0.42, -0.07], [-0.06, 2.19, 0.19], [-0.15, 0.19, 2.58]]}, {"site": "Ni1", "mean": 2.01, "tensor": [[2.1, -0.01, 0.01], [0.01, 2.27, 0.03], [0, -0.05, 1.65]]}, {"site": "Ni2", "mean": 2.14, "tensor": [[2.01, -0.05, -0.01], [0.15, 2.04, -0.15], [-0.02, -0.07, 2.37]]}, {"site": "Te", "mean": 5.24, "tensor": [[5.43, -0.47, -0.02], [0.23, 4.98, 0.29], [0.23, 0.28, 5.31]]}, {"site": "O1", "mean": -2.04, "tensor": [[-2.19, -0.13, -0.58], [-0.16, -1.83, 0.08], [-0.82, 0.11, -2.09]]}, {"site": "O2", "mean": -1.96, "tensor": [[-1.9, 0.34, 0.58], [0.18, -2.0, 0.04], [0.51, 0.06, -1.99]]}, {"site": "O3", "mean": -1.91, "tensor": [[-1.82, -0.11, 0.41], [-0.15, -2.13, 0.18], [0.54, 0.31, -1.76]]}, {"site": "O4", "mean": -1.91, "tensor": [[-1.84, -0.2, -0.23], [-0.3, -1.9, 0.25], [-0.3, 0.19, -1.99]]}, {"site": "O5", "mean": -2.03, "tensor": [[-2.1, 0.26, 0.2], [0.24, -1.96, -0.52], [0.28, -0.68, -2.03]]}, {"site": "O6", "mean": -1.97, "tensor": [[-2.21, -0.04, -0.3], [-0.13, -1.66, -0.4], [-0.25, -0.35, -2.05]]}]}, "ground_state": {"method": "r²SCAN+U", "program": "dft", "energy_above_hull_meV_per_atom": 31, "magnetic_order": "ferrimagnetic", "kind_of_order_is_decided_in_this_method": false}, "notes_on_the_results": {"notes": ["Where the gap without exact exchange is narrow or closed, as it is here, HSE06's electronic permittivity can be far off.", "The remaining notes are on the crystal's structure and ground state.", "The magnetic order is undecided, since the lowest states are too close to rank with confidence.", "The gap depends on the order: in r²SCAN+U and on the same k-points, another state, with opposed spins and no net moment, has a gap that is 0.12 eV wider.", "The crystal has moments on Cu, which has no U, and in our tests on such compounds the gap in r²SCAN+U was typically a third of HSE06's."]}, "run_times": {"this_property": ["HSE06 single point (10 atoms, 80 k-points, spin-polarised): 33 s on 16 vCPUs (AMD EPYC).", "HSE06 DFPT permittivity and Born charges with their ground state (10 atoms, 80 k-points, further k-points of its own for the field's response, spin-polarised): 6.0 min on 16 vCPUs (AMD EPYC).", "Together these used 1.7 vCPU-hours."]}}